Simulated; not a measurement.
{"formula": "KAc2NpO6(O2)", "space_group": "P2/m", "property": "band gap", "method": {"name": "HSE06, without phonons or spin–orbit coupling, but for the values that name the coupling", "program": "dft", "known_error": "In our three tests on gaps that end in an empty f level, HSE06 without spin–orbit coupling lay 0 to 1.1 eV above the measured optical gap."}, "notes": ["The change that spin–orbit coupling makes to the gap is from HSE06 made self-consistent with it.", "Coordinates of k are in the reciprocal axes of the conventional cell."], "structure": {"cell": {"a": 4.247, "b": 8.719, "c": 5.517, "beta": 97.31}, "sites": [["K", "1a", 0, 0, 0], ["Ac", "2l", 0.5, 0.2773, 0.5], ["Np", "1b", 0, 0.5, 0], ["O", "2m", 0.4712, 0, 0.6324], ["O", "2n", 0.4239, 0.5, 0.2162], ["O", "4o", 0.0511, 0.3186, 0.7717]], "relaxed_in": "r²SCAN", "starting_structure": "a calculated one from the Alexandria database"}, "values": {"band_gap_eV": 2.41, "gap_type": "direct", "valence_top_at": "zone-boundary point k = (0.5, 0, 0)", "conduction_bottom_at": "zone-boundary point k = (0.5, 0, 0)", "least_direct_gap_eV": 2.41, "band_gap_with_spin_orbit_eV": 2.25, "gap_type_with_spin_orbit": "indirect, but nearly direct", "least_direct_gap_with_spin_orbit_eV": 2.26}, "ground_state": {"method": "r²SCAN", "program": "dft", "energy_above_hull_meV_per_atom": 92, "band_gap_eV": 0.85, "band_gap_with_spin_orbit_eV": 0.77, "magnetic_order": "none"}, "run_times": {"this_property": ["HSE06 single point with band energies, 2 runs (12 atoms): 54 s (24 k-points, bands at 1 k-point) and 9.9 min (84 k-points, bands at 6 k-points) on 16 vCPUs (Intel Xeon).", "HSE06+SOC single point with band energies (12 atoms, 24 k-points, bands at 1 k-point): 6.2 min on 32 vCPUs (Intel Xeon).", "Together these used 6.2 vCPU-hours."]}}